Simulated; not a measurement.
{"formula": "KNa4CuO2Te", "space_group": "P4/mmm", "property": "effective masses", "method": {"name": "r²SCAN without spin–orbit coupling or phonons, as the bare bands' conductivity masses, averaged over each edge's carriers at 300 K", "program": "The DFT code and BoltzTraP2 26.3.1", "known_error": "In our tests against HSE06 with spin–orbit coupling, r²SCAN's mean masses were 8% off for the electrons of 12 semiconductors and 13% off for the holes of nine, which were mostly too light."}, "notes": ["A carrier's mass is the harmonic mean over directions.", "The distance to the next band is the least at one k-point, among the states within 0.1 eV of the edge.", "Spin–orbit coupling on its heavy atoms can change the masses markedly.", "The remaining notes are on the crystal's structure and ground state.", "r²SCAN binds monovalent Cu in oxides too weakly against divalent Cu and the metal, by about 0.1 eV for each Cu atom in our test against measurement. So it makes Cu₂O unstable against CuO and Cu, though the real one is stable.", "r²SCAN puts Cu's and Ag's filled d levels too high, so such a compound's gap is typically 0.6 to 1.1 eV too narrow, and can close.", "With spin–orbit coupling a gap in r²SCAN is usually too narrow, so it needn't be nearer the real one than the gap without."], "structure": {"cell": {"a": 4.772, "c": 8.792}, "sites": [["K", "1a", 0, 0, 0], ["Na", "4i", 0, 0.5, 0.2638], ["Cu", "1b", 0, 0, 0.5], ["O", "2g", 0, 0, 0.2977], ["Te", "1c", 0.5, 0.5, 0]], "relaxed_in": "r²SCAN", "starting_structure": "a calculated one from the Open Quantum Materials Database"}, "values": {"electron_mass_mₑ": 0.87, "electron_masses_by_direction_mₑ": {"in the ab plane": 1.5, "along c": 0.47}, "electron_density_of_states_mass_mₑ": 0.91, "effective_density_of_conduction_states_at_300_K_per_cm3": 2.2e+19, "conduction_bottom_at": "Γ", "distance_to_the_next_conduction_band_eV": 1.76, "hole_mass_mₑ": 3.0, "hole_masses_by_direction_mₑ": {"in the ab plane": 3.9, "along c": 2.0}, "hole_density_of_states_mass_mₑ": 4.0, "effective_density_of_valence_states_at_300_K_per_cm3": 2e+20, "valence_top_at": "Z", "distance_to_the_next_valence_band_eV": 0.0}, "ground_state": {"method": "r²SCAN", "program": "dft", "energy_above_hull_meV_per_atom": 29, "magnetic_order": "none"}, "notes_on_the_results": {"notes": ["Two bands meet at the valence top, to within 5 meV."]}, "run_times": {"this_property": ["r²SCAN single point with band energies, 2 runs (9 atoms, 75 k-points): 7 s (bands at 8 k-points) and 10 s (bands at 40 k-points) on 4 vCPUs (Intel Xeon).", "r²SCAN single point with band energies, 4 runs (9 atoms, 75 k-points): from 4 s (bands at 214 k-points) to 8 s (bands at 320 k-points) on 16 vCPUs, summing to 21 s.", "BoltzTraP2, band interpolation and Boltzmann transport (9 atoms, 5 bands, 394 irreducible k-points): 12 s on 4 vCPUs (Intel Xeon).", "Together these used 7.5 vCPU-minutes."]}}